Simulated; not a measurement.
{"formula": "LiTlCdSe3", "space_group": "Cm", "property": "refractive index and optical absorption", "method": {"name": "r²SCAN+rVV10 by independent particles, moved to HSE06's gap, without excitons, local fields, phonons or spin–orbit coupling", "program": "dft", "known_error": "In our tests on 54 crystals with direct gaps over 1.2 eV, it missed the refractive index measured below the gap by 3% on average, while Abbe numbers were about a quarter too high, and absorption near the edge was often only half the measured."}, "notes": ["The onsets share the error of HSE06's gap. In our tests on 150 semiconductors to which it gave 1 to 4 eV, HSE06 missed the measured gap by 0.3 eV on average, and was up to about 1 eV too narrow in ionic ones.", "The remaining notes are on the crystal's structure and ground state.", "Without spin–orbit coupling, a narrow gap in r²SCAN+rVV10 of a compound of Sb, Te, Hg or Tl can be too wide as well as too narrow.", "With spin–orbit coupling a gap in r²SCAN+rVV10 is usually too narrow, so it needn't be nearer the real one than the gap without."], "caution": "Some of these results are doubtful; see the notes after them.", "values": {"refractive_index_at_long_wavelengths": 2.64, "electronic_permittivity": 6.96, "refractive_index_at_589_nm": 3.0, "refractive_index_at_589_nm_by_polarisation": {"along b": 2.94, "at 25° from a": 3.02, "at 50° from c": 3.05}, "birefringence_at_long_wavelengths": 0.073, "birefringence_at_589_nm": 0.115, "abbe_number": null, "onset_of_direct_absorption_at_1_per_μm_eV": 1.48, "onset_above_band_gap_eV": 0.05, "onset_of_direct_absorption_at_10_per_μm_eV": 2.32, "direct_absorption_at_589_nm_per_μm": 7.2, "efficiency_of_an_ideal_solar_cell_0.5_μm_thick_by_direct_absorption_percent": 31.0}, "structure": {"cell": {"a": 14.129, "b": 4.281, "c": 5.962, "beta": 114.91}, "sites": [["Li", "2a", 0, 0, 0], ["Tl", "2a", 0.3367, 0, 0.3673], ["Cd", "2a", 0.6609, 0, 0.6781], ["Se", "2a", 0.1579, 0, 0.4131], ["Se", "2a", 0.5009, 0, 0.79], ["Se", "2a", 0.8383, 0, 0.0902]], "relaxed_in": "r²SCAN+rVV10", "starting_structure": "a calculated one, made by putting other elements into a structure from the Materials Project or the Crystallography Open Database and relaxing it with the learned potential PET-OMat"}, "ground_state": {"method": "r²SCAN+rVV10", "program": "dft", "energy_above_hull_meV_per_atom": 5, "magnetic_order": "none"}, "notes_on_the_results": {"notes": ["Every transition is moved up by 0.49 eV, which makes the least direct gap 1.43 eV, as in HSE06. That is also its band gap.", "The transition across r²SCAN+rVV10's least direct gap, at Γ, is allowed: its Kane energy 2|p|²/m is 4.21 eV, as a mean over polarisations. That is summed over the 2 transitions within about 0.03 eV of the lowest. Another strong transition lies only 0.06 eV higher, and isn't counted.", "The polarisations' onsets lie close together: their spread, from where one reaches 1 per μm to where all do, is 0.06 eV.", "Up to 8 eV, the mean ε₂, smoothed by 0.1 eV, has peaks of 6.5 at 3.5 eV and 7.7 at 5.9 eV.", "Light of 589 nm lies above the direct gap, so the index there is the real part of a complex one, which we haven't tested and which can change fast with the wavelength. The mean index rises by 0.1481 from 656 to 486 nm, for an Abbe number of 13.6, which doesn't count, since the crystal absorbs at or near those wavelengths.", "Sunlight (AM1.5G) offers 31.6 mA/cm² above the band gap of 1.43 eV, of which a film 500 nm thick on a mirror, with no reflection at its front, absorbs 29.7. With only the radiative loss of a perfect absorber with that gap, a film's efficiency would be 31.0%.", "Spin–orbit coupling, which is left out, narrows the least direct gap by 0.13 eV, and may move the onsets by as much."]}, "run_times": {"this_property": ["HSE06 single point with band energies (6 atoms, 135 k-points, bands at 4 k-points): 35 s on 16 vCPUs (AMD EPYC).", "r²SCAN+rVV10 single point with independent-particle optics (6 atoms, 192 k-points, 96-point k-mesh for the optics, 72 bands, k·p interpolation between the k-points): 88 s on 4 vCPUs (Intel Xeon).", "r²SCAN+rVV10 single point with independent-particle optics (6 atoms, 192 k-points, 1 k-point for the optics, 10 empty bands): 70 s on 4 vCPUs (Intel Xeon).", "Together these used 20 vCPU-minutes."]}}